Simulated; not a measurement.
{"formula": "AuSeO4", "space_group": "P-1", "property": "phonon spectrum", "method": {"name": "harmonic phonons by finite displacements in r²SCAN+rVV10", "program": "Our DFT code for the forces and phonopy 4.13 for the interpolation, with our own scripts for the force constants and sums", "known_error": "In our tests of r²SCAN, 11 of 136 crystals with a measured structure had an imaginary mode, and in 7 crystals whose lowest mode was at 20i to 73i cm⁻¹, VASP's lay within 9 cm⁻¹ of it."}, "notes": ["The force constants are from frozen waves at 8 distinct wavevectors, on a superlattice that is at least 9 Å across. 2 further waves were calculated apart, and the interpolation doesn't use them.", "The LO–TO splitting is from Born charges and ε∞ found by perturbation theory in our DFT code with r²SCAN.", "The optical frequencies at Γ are without the shift of the longitudinal modes.", "The dispersion's lines are in the reciprocal axes of the conventional cell, and run from Γ up to the wave that doubles the primitive cell. A point with * is interpolated, which is least sure for the lowest branches, and can make a real mode imaginary. At ζ = 0 the longitudinal modes have their shift for that direction. On a superlattice under 10 Å across, a low mode with * can be off by half or more, as one was in our test of HfVGe. Here the interpolation may well make the lowest modes too soft.", "A negative frequency is an imaginary one.", "Wavevectors q are in the reciprocal axes of the conventional cell.", "The values leave out spin–orbit coupling."], "caution": "Some of these results are doubtful; see the notes after them.", "structure": {"cell": {"a": 4.874, "b": 5.095, "c": 8.093, "alpha": 91.05, "beta": 99.63, "gamma": 111.78}, "sites": [["Au", "1a", 0, 0, 0], ["Au", "1g", 0, 0.5, 0.5], ["Se", "2i", 0.4284, 0.047, 0.7422], ["O", "2i", 0.2059, 0.7073, 0.7356], ["O", "2i", 0.2014, 0.9048, 0.2142], ["O", "2i", 0.3829, 0.2122, 0.5798], ["O", "2i", 0.3863, 0.2019, 0.9202]], "relaxed_in": "r²SCAN+rVV10", "starting_structure": "a calculated one from the Alexandria database"}, "values": {"has_imaginary_modes": null, "highest_frequency_cm-1": 955, "optical_frequencies_at_gamma_cm-1": [49, 65, 80, 87, 106, 116, 149, 152, 162, 171, 215, 224, 233, 266, 279, 280, 290, 333, 336, 438, 481, 500, 527, 542, 573, 691, 729, 733, 745, 786, 788, 941, 944], "highest_longitudinal_frequency_at_gamma_cm-1": 955, "frequencies_at_zone_boundary_cm-1": {"q = (0, 0, 1/2)": [20, 28, 30, 48, 57, 69, 103, 113, 130, 139, 146, 154, 187, 209, 220, 232, 269, 278, 285, 296, 334, 335, 444, 463, 517, 528, 549, 572, 692, 726, 746, 755, 790, 791, 943, 944], "q = (1/2, 1/2, 0)": [21, 41, 44, 56, 70, 93, 110, 111, 118, 139, 139, 158, 185, 197, 204, 232, 262, 277, 281, 300, 327, 349, 450, 462, 504, 536, 545, 579, 693, 728, 738, 754, 792, 794, 946, 950], "q = (0, 1/2, 0)": [24, 32, 48, 53, 59, 64, 95, 123, 137, 137, 149, 162, 171, 212, 215, 231, 268, 271, 289, 293, 335, 339, 443, 456, 514, 528, 542, 578, 693, 727, 733, 745, 795, 801, 944, 948], "q = (0, 1/2, 1/2)": [28, 37, 44, 52, 60, 74, 96, 105, 127, 141, 152, 169, 189, 193, 225, 239, 263, 275, 276, 302, 334, 338, 440, 480, 496, 524, 545, 579, 693, 727, 736, 745, 793, 814, 945, 948], "q = (1/2, 1/2, 1/2)": [33, 48, 58, 64, 67, 75, 94, 110, 127, 140, 148, 166, 179, 191, 203, 234, 259, 273, 284, 304, 326, 350, 430, 487, 502, 532, 545, 579, 692, 732, 733, 756, 788, 800, 947, 951], "q = (1/2, 0, 0)": [34, 52, 66, 67, 74, 79, 85, 113, 118, 126, 147, 167, 172, 198, 205, 249, 260, 277, 286, 304, 316, 349, 438, 486, 497, 527, 548, 582, 694, 732, 737, 754, 790, 798, 946, 950], "q = (1/2, 0, 1/2)": [39, 41, 49, 58, 59, 90, 106, 110, 122, 142, 150, 154, 188, 199, 201, 230, 270, 282, 284, 300, 320, 344, 455, 460, 506, 534, 542, 583, 692, 723, 737, 754, 794, 796, 947, 950]}, "dispersion_cm-1": {"(ζ, 0, 0)": {"ζ = 0": [0, 0, 0, 49, 66, 80, 87, 107, 118, 149, 152, 163, 172, 215, 225, 234, 266, 279, 282, 291, 336, 337, 438, 481, 500, 527, 542, 579, 708, 729, 742, 745, 788, 793, 944, 944], "ζ = 1/4*": [14, 36, 47, 53, 61, 78, 92, 115, 130, 133, 141, 167, 183, 197, 209, 235, 274, 278, 282, 296, 329, 343, 446, 467, 509, 526, 549, 578, 701, 726, 737, 755, 790, 795, 944, 948], "ζ = 1/2": [34, 52, 66, 67, 74, 79, 85, 113, 118, 126, 147, 167, 172, 198, 205, 249, 260, 277, 286, 304, 316, 349, 438, 486, 497, 527, 548, 582, 694, 732, 737, 754, 790, 798, 946, 950]}, "(0, ζ, 0)": {"ζ = 0": [0, 0, 0, 49, 65, 80, 87, 106, 117, 149, 152, 163, 172, 215, 224, 235, 266, 279, 280, 294, 333, 336, 438, 483, 500, 527, 544, 576, 692, 729, 733, 745, 788, 803, 944, 945], "ζ = 1/4*": [-5, 18, 38, 52, 56, 73, 96, 109, 122, 150, 153, 159, 172, 214, 220, 232, 266, 275, 285, 293, 334, 338, 439, 469, 510, 526, 544, 577, 692, 728, 733, 745, 791, 802, 944, 946], "ζ = 1/2": [24, 32, 48, 53, 59, 64, 95, 123, 137, 137, 149, 162, 171, 212, 215, 231, 268, 271, 289, 293, 335, 339, 443, 456, 514, 528, 542, 578, 693, 727, 733, 745, 795, 801, 944, 948]}, "(0, 0, ζ)": {"ζ = 0": [0, 0, 0, 50, 66, 80, 87, 106, 118, 149, 152, 164, 174, 215, 224, 233, 266, 279, 281, 297, 333, 336, 438, 485, 500, 527, 551, 573, 691, 729, 745, 754, 788, 794, 943, 944], "ζ = 1/4*": [9, 18, 32, 43, 56, 78, 98, 112, 116, 147, 152, 157, 179, 213, 222, 232, 268, 278, 283, 297, 333, 336, 441, 473, 510, 527, 550, 573, 692, 728, 745, 754, 789, 793, 943, 944], "ζ = 1/2": [20, 28, 30, 48, 57, 69, 103, 113, 130, 139, 146, 154, 187, 209, 220, 232, 269, 278, 285, 296, 334, 335, 444, 463, 517, 528, 549, 572, 692, 726, 746, 755, 790, 791, 943, 944]}}, "density_of_states": {"bin_width_cm-1": 50, "percent_of_modes": [8, 11, 9, 9, 7, 10, 6, 0, 3, 3, 7, 3, 0, 2, 7, 7, 1, 0, 4, 1], "percent_imaginary": 0.6}, "mean_frequency_cm-1": null, "zero_point_energy_meV_per_atom": null, "vibrational_entropy_J_per_K_mol_atoms": null, "isochoric_heat_capacity_J_per_K_mol_atoms": null}, "ground_state": {"method": "r²SCAN+rVV10", "program": "our DFT code", "energy_above_hull_meV_per_atom": 110, "magnetic_order": "none"}, "notes_on_the_results": {"notes": ["It isn't settled whether any mode is imaginary. Although no mode is imaginary at the wavevectors that were calculated, the interpolation makes 0.6% of the modes between them imaginary, down to 29i cm⁻¹. Calculated directly at q = (−1/4, 1/4, 1/4), where it gave 26i, the lowest mode is 30 cm⁻¹. At its other dips, calculated directly, the lowest mode is 21 cm⁻¹ at q = (0, 1/4, 1/4) and 26 cm⁻¹ at q = (1/6, 0, 1/3). The interpolation dips at q = (1/6, −1/3, 1/6) and q = (1/8, 0, −1/8) too, where there is no direct result.", "The zone's boundary is listed only where a wave doubles the cell. The softest mode there has 50% of its kinetic energy on Au, 25% on O and 25% on Se. O moves furthest.", "The sums over the modes don't count as values, since they need every mode to be real, which is in doubt. With every imaginary mode, which is 0.6% of all, taken as a real one of the same size, the sums over the zone give a mean frequency of 366 cm⁻¹, a zero-point energy of 68.0 meV per atom, and at 298 K an entropy of 24.6 and a heat capacity of 18.6 J/(K·mol of atoms). The lowest gap in the spectrum runs from 249 to 259 cm⁻¹.", "The remaining notes are on the crystal's structure and ground state.", "In r²SCAN+rVV10, a gap as narrow as this crystal's is often half the real one, or less."]}, "run_times": {"this_property": ["Our DFT code, r²SCAN+rVV10 single point, 237 runs: from 11 s (12 atoms, 384 k-points) to 4.1 min (72 atoms, 48 k-points) on 16 vCPUs, summing to 4.6 h.", "Our DFT code, r²SCAN DFPT permittivity and Born charges with their ground state (12 atoms, 224 k-points, further k-points of its own for the field's response): 2.6 min on 16 vCPUs (Intel Xeon).", "phonopy, phonon spectrum and thermal properties from given force constants (12 atoms): 8 s on 4 vCPUs (AMD EPYC).", "phonopy, phonon density of states from given force constants (12 atoms): 3 s on 4 vCPUs (AMD EPYC).", "phonopy, phonon dispersion from given force constants (12 atoms): 1 s on 4 vCPUs (AMD EPYC).", "Together these used 75 vCPU-hours."]}}